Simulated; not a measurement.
{"formula": "YAu5", "space_group": "Cm", "property": "Mössbauer parameters", "of": {"nucleus": "197Au"}, "method": {"name": "r²SCAN", "program": "dft", "known_error": "Those of linear gold(I) were 11 to 38% too small, and those of square-planar gold(III) up to 1.9 mm/s off, most of all where the measured one is near zero."}, "notes": ["Spin–orbit coupling is left out, which can move the gradients at and beside Au. In our tests it moved some heavy elements' by next to nothing, and Bi's in Bi₂Se₃ by over half."], "caution": "Some of these results are doubtful; see the notes after them.", "structure": {"cell": {"a": 9.481, "b": 5.46, "c": 5.476, "beta": 124.56}, "sites": [["Y", "2a", 0, 0, 0], ["Au", "2a", 0.2423, 0, 0.7438], ["Au", "2a", 0.5946, 0, 0.3223], ["Au", "2a", 0.6424, 0, 0.8681], ["Au", "4b", 0.3696, 0.25, 0.3948]], "relaxed_in": "r²SCAN", "starting_structure": "a calculated one from the Alexandria database"}, "values": {"sites": {"Au1": {"isomer_shift_mm_per_s": null, "quadrupole_splitting_mm_per_s": -0.14, "Vzz_1e21_V_per_m2": -1.33, "asymmetry": 0.36, "Vzz_axis": "towards a neighbouring Au"}, "Au2": {"isomer_shift_mm_per_s": null, "quadrupole_splitting_mm_per_s": -2.59, "Vzz_1e21_V_per_m2": -23.0, "asymmetry": 0.64, "Vzz_axis": "at 31° to its shortest bond (to Au)"}, "Au3": {"isomer_shift_mm_per_s": null, "quadrupole_splitting_mm_per_s": -2.42, "Vzz_1e21_V_per_m2": -22.4, "asymmetry": 0.32, "Vzz_axis": "at 26° to its shortest bond (to Au)"}, "Au4": {"isomer_shift_mm_per_s": null, "quadrupole_splitting_mm_per_s": -2.45, "Vzz_1e21_V_per_m2": -22.9, "asymmetry": 0.23, "Vzz_axis": "at 32° to its shortest bond (to Au)"}}}, "ground_state": {"method": "r²SCAN", "program": "dft", "energy_above_hull_meV_per_atom": 50, "magnetic_order": "none"}, "notes_on_the_results": {"notes": ["The parameters are for atoms at rest. Velocities are for the γ ray of 77.3 keV. The splitting has the sign of eQVzz, for the ground level's tabulated quadrupole moment Q of +547 mb (Stone, IAEA, INDC(NDS)-0833, 2021). A site's number counts its element's sites in the structure's order.", "At Au1 the isomer shift comes out as +0.73 mm/s.", "At Au1, a coarser mesh of k-points changes the quadrupole splitting by 0.01 mm/s.", "At Au2 the isomer shift comes out as +1.82 mm/s.", "At Au3 the isomer shift comes out as +1.73 mm/s.", "At Au4 the isomer shift comes out as +1.71 mm/s.", "By Löwdin's projections in the DFT code, Au2's d orbitals hold 9.69 electrons, and dxy + dx²−y² − (dxz + dyz)/2 − dz² is +0.01, with z along the axis of Vzz; Au3's d orbitals hold 9.70 electrons, and dxy + dx²−y² − (dxz + dyz)/2 − dz² is +0.01, with z along the axis of Vzz; Au4's d orbitals hold 9.69 electrons, and dxy + dx²−y² − (dxz + dyz)/2 − dz² is +0.02, with z along the axis of Vzz. These counts move charge from anions to cations, so they compare only between sites with like neighbours, and to about 0.03 electron. A positive imbalance makes Vzz more positive, but uneven p orbitals, which aren't counted, often outweigh it.", "The isomer shift is against a source in Pt, from the density at the nucleus by a straight line that is fitted to the measured shifts of 12 sites. It misses those by nearly a fifth of their range, so the shift isn't given as a value."]}, "run_times": {"this_property": ["r²SCAN single point with electric field gradients (6 atoms, 15×15×15 k-mesh): 54 s on 16 vCPUs (Intel Xeon).", "r²SCAN single point with electric field gradients on a coarser k-mesh as a check (6 atoms, 1,536 k-points): 2.3 min on 4 vCPUs (Intel Xeon).", "r²SCAN single point (6 atoms, 9×9×9 k-mesh): 1.7 min on 4 vCPUs (Intel Xeon).", "Together these used 30 vCPU-minutes."]}}